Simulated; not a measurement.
{"formula": "K2Ca(CO3)2", "space_group": "R-3m", "property": "relaxed structure and ground state", "method": {"name": "vdW-DF3-opt2", "program": "VASP 6.6.1", "in_general": "The crystal is relaxed with density functional theory in VASP, a plane-wave PAW code, using vdW-DF3-opt2, a nonlocal van der Waals functional, with spin. DFT starts from a learned potential's guess (PET-MAD or PET-OMat) where that lies near the starting structure, and from the starting structure too where the guess goes far. A few collinear magnetic orders are tried wherever a moment survives, and the relaxation keeps the starting symmetry unless such an order lowers it. All this is at 0 K, for perfectly ordered crystals, without zero-point energy, spin–orbit coupling or a Hubbard U. VASP gives the energies, forces and stresses, and our own optimiser moves the atoms and the cell, with the stress corrected for the finite cutoff."}, "structure": {"cell": {"a": 5.385, "c": 17.773}, "sites": [["K", "6c", 0, 0, 0.2095], ["Ca", "3a", 0, 0, 0], ["C", "6c", 0, 0, 0.4128], ["O", "18h", 0.1389, 0.8611, 0.5867]], "relaxed_in": "vdW-DF3-opt2", "starting_structure": "a measured one from the Crystallography Open Database", "before_relaxation": {"space_group": "R-3m", "cell": {"a": 5.382, "c": 18.156}, "sites": [["K", "6c", 0, 0, 0.2093], ["Ca", "3a", 0, 0, 0], ["C", "6c", 0, 0, 0.4117], ["O", "18h", 0.1378, 0.8622, 0.5875]]}}, "values": {"volume_Å3_per_atom": 13.53, "density_g_per_cm3": 2.66, "formation_energy_eV_per_atom": -2.173, "band_gap_eV": 4.44, "least_direct_gap_eV": 4.44, "magnetic_order": "none"}, "measured": ["Measured at an unlisted temperature: a = 5.382 Å and c = 18.156 Å (Effenberger and Langhof, Acta Crystallographica C, 1984; COD 9016684). The relaxed volume is 2.0% smaller. In the measured cell, the relaxed fractional coordinates put every atom within 0.02 Å of its measured place."], "notes_on_the_results": {"notes": ["Relaxed K₂Ca(CO₃)₂: space group R-3m, 11 atoms in the primitive cell, 13.53 Å³ per atom, 2.66 g/cm³", "Neighbours: K has 9 O (6 at 2.82 and 3 at 2.93 Å), 4 C (3 at 3.21 and 1 at 3.61 Å) and 3 K at 3.46 Å [3 more C at 3.87 Å]. Ca has 6 O at 2.30 Å [CaO₆ octahedron, angles 86 to 94°]. C has 3 O at 1.30 Å and 4 K (3 at 3.21 and 1 at 3.61 Å). O has 1 C at 1.30 Å, 1 Ca at 2.30 Å and 3 K (2 at 2.82 and 1 at 2.93 Å). The shortest K–Ca distance is 3.72 Å.", "Formation energy: −2.173 eV per atom, from bcc K (space group Im-3m), fcc Ca (space group Fm-3m), graphite (space group P6_3/mmc) and O₂ molecules.", "Magnetism: no moments survive from a start with parallel spins.", "Band gap (vdW-DF3-opt2): 4.44 eV, direct, at Γ."]}, "run_times": {"this_calculation": ["VASP, vdW-DF3-opt2 single point, 2 runs (11 atoms): 41 s (36 k-points, spin-polarised, light settings) and 50 s (196 k-points) on 16 vCPUs (AMD EPYC).", "The learned potential PET-OMat, finite-difference Hessian to precondition DFT's relaxation (11 atoms): 11 s on 4 vCPUs (AMD EPYC).", "VASP, vdW-DF3-opt2 relaxation (11 atoms, 36 k-points, 3 steps): 1.9 min on 16 vCPUs (AMD EPYC).", "VASP, vdW-DF3-opt2 single point with band energies (11 atoms, 108 k-points, bands at 73 k-points): 72 s on 16 vCPUs (AMD EPYC).", "Together these used 74 vCPU-minutes."]}}